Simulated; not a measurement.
{"formula": "Pr7SiBr12", "space_group": "R-3", "property": "plasma frequency and Fermi velocity", "method": {"name": "r²SCAN+rVV10", "program": "Our DFT code and BoltzTraP2 26.3.1", "known_error": "In our tests on 28 metals, its plasma frequencies missed the measured ones by 13% in the median and were mostly too high, most of all in the magnets Fe and FeSn, at 1.7 and 2.6 times the measured."}, "notes": ["BoltzTraP2 interpolated the bands from 154 irreducible k-points. The sums over the Fermi surface are at 300 K, without spin–orbit coupling. The plasma frequency is Drude's, unscreened. All electrons are taken to have one mean free path λ, which isn't calculated. Correlations that make electrons heavier are left out.", "The remaining notes are on the crystal's structure and ground state.", "Pr is calculated as trivalent, with its 4f electrons held in the core, so their moment and levels are left out. Its PAW file is pslibrary's, regenerated with an added f projector that was set by agreement with VASP."], "caution": "The crystal's structure or ground state is in some doubt; see the notes after the results.", "structure": {"cell": {"a": 15.056, "c": 10.193}, "sites": [["Pr", "3a", 0, 0, 0], ["Pr", "18f", 0.0502, 0.1718, 0.3414], ["Si", "3b", 0, 0, 0.5], ["Br", "18f", 0.0222, 0.591, 0.1696], ["Br", "18f", 0.0534, 0.1862, 0.843]], "relaxed_in": "r²SCAN+rVV10", "starting_structure": "a calculated one from the Alexandria database"}, "values": {"plasma_frequency_eV": 1.22, "rms_fermi_velocity_1e5_m_per_s": 2.15, "resistivity_times_mean_free_path_1e-16_ohm_m2": 77.1, "lowest_plasma_frequency_eV": 1.17, "highest_plasma_frequency_eV": 1.24, "resistivity_times_mean_free_path_along_best_axis_1e-16_ohm_m2": 74.3, "resistivity_times_mean_free_path_along_worst_axis_1e-16_ohm_m2": 83.4}, "ground_state": {"method": "r²SCAN+rVV10", "program": "our DFT code", "energy_above_hull_meV_per_atom": 19, "magnetic_order_without_4f_moments": "none"}, "notes_on_the_results": {"notes": ["The plasma frequency is 1.24 eV in the ab plane and 1.17 along c, with a root mean square of 1.22. On their own k-mesh, these sums have 0.41 states per eV and atom at the Fermi level.", "The resistivity times λ is 74.3 × 10⁻¹⁶ Ω m² in the ab plane and 83.4 along c, with a harmonic mean of 77.1.", "The remaining notes are on the crystal's structure and ground state.", "In our runs, under 1% of the halogen-rich crystals that began from a measured structure were metals without moments. So the real crystal may distort, split its valences or take moments, and have a gap, though HSE06 seldom opened one in such a metal's own structure."]}, "run_times": {"this_property": ["Our DFT code, r²SCAN+rVV10 single point with band energies, 5 runs (20 atoms, 80 k-points): from 15 s (bands at 60 k-points) to 3.8 min (bands at 320 k-points) on 16 vCPUs, summing to 6.9 min.", "BoltzTraP2, band interpolation and Boltzmann transport, 3 runs (20 atoms, 4 bands): from 2 s (23 irreducible k-points) to 2 s (154 irreducible k-points) on 4 vCPUs (Intel Xeon), summing to 6 s.", "Together these used 1.9 vCPU-hours."]}}